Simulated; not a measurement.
{"formula": "K3(AsF6)Cl2", "space_group": "C2/m", "property": "Bader charges", "method": {"name": "r²SCAN, with Bader's analysis of the density", "program": "our DFT code", "known_error": "In our tests on over 100 crystals, our DFT code's and VASP's mean charges of an element differed by 0.01 e in the median, and by about 0.3 e at most, in perchlorates, where our DFT code's match a calculation with all the electrons."}, "notes": ["A Bader charge is not an oxidation state: in a salt it's usually smaller, and in an alloy it also counts how the atoms share the space.", "Our own script averages the atoms' charges, and gives any maximum of the density on a bond between two like atoms of a non-metal or metalloid to those atoms.", "The remaining notes are on the crystal's structure and ground state.", "The gap of a halide in r²SCAN is typically 25 to 35% too narrow, by our tests."], "values": {"mean_charges_e": {"K": 0.88, "As": 3.26, "Cl": -0.84, "F": -0.71}, "mean_basin_volumes_Å3": {"K": 21.6, "As": 5.0, "Cl": 38.6, "F": 16.5}}, "structure": {"cell": {"a": 14.949, "b": 7.419, "c": 4.664, "beta": 89.73}, "sites": [["K", "2a", 0, 0, 0], ["K", "4f", 0.25, 0.25, 0.5], ["As", "2d", 0, 0.5, 0.5], ["Cl", "4i", 0.1968, 0, 0.9919], ["F", "4i", 0.3978, 0, 0.3222], ["F", "8j", 0.0412, 0.332, 0.2737]], "relaxed_in": "r²SCAN", "starting_structure": "a calculated one from the Alexandria database"}, "ground_state": {"method": "r²SCAN", "program": "our DFT code", "energy_above_hull_meV_per_atom": 59, "magnetic_order": "none"}, "notes_on_the_results": {"notes": ["The basins leave out 5% of the cell, where the density is under 0.001 electrons per bohr³."]}, "run_times": {"this_property": ["Our DFT code, r²SCAN single point with Bader charges (12 atoms, 150 k-points): 29 s on 4 vCPUs (Intel Xeon)."]}}